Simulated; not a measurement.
{"formula": "TlErGeBr6", "space_group": "P312", "property": "effective masses", "method": {"name": "r²SCAN+rVV10 without spin–orbit coupling or phonons, as the bare bands' conductivity masses, averaged over each edge's carriers at 300 K", "program": "Our DFT code and BoltzTraP2 26.3.1", "known_error": "Without spin–orbit coupling, masses in compounds of Tl, Pb, Bi, Po or At can be far off, and in our tests on two lead chalcogenides were about four times the measured ones or more."}, "notes": ["A carrier's mass is the harmonic mean over directions.", "The distance to the next band is the least at one k-point, among the states within 0.1 eV of the edge.", "Spin–orbit coupling on its heavy atoms can change the masses markedly.", "Real 4f levels, which are left out, can lie within the gap, and then take the place of a band edge.", "Coordinates of k are in the reciprocal axes of the conventional cell.", "The remaining notes are on the crystal's structure and ground state.", "Er is calculated as trivalent, with its 4f electrons held in the core, so their moment and levels are left out. Its PAW file is pslibrary's, regenerated with an added f projector that was set by agreement with VASP.", "The gap in r²SCAN+rVV10 is usually too narrow, but the 4f levels that are left out, above all Pr's and Tb's, can really lie inside a wide gap, and make the real one narrower still.", "With spin–orbit coupling a gap in r²SCAN+rVV10 is usually too narrow, so it needn't be nearer the real one than the gap without.", "The ground state's values with spin–orbit coupling are our DFT code's without it, plus the changes that VASP finds in r²SCAN, since our DFT code can't add it with our PAW files that hold 4f electrons in the core."], "caution": "The crystal's structure or ground state is in some doubt; see the notes after the results.", "values": {"electron_mass_mₑ": 1.2, "electron_masses_by_direction_mₑ": {"in the ab plane": 1.4, "along c": 0.86}, "electron_density_of_states_mass_mₑ": 4.3, "effective_density_of_conduction_states_at_300_K_per_cm3": 2.2e+20, "conduction_bottom_at": "near k = (0.53, −0.26, 0.14)", "distance_to_the_next_conduction_band_eV": 0.12, "hole_mass_mₑ": 1.7, "hole_masses_by_direction_mₑ": {"in the ab plane": 1.5, "along c": 2.2}, "hole_density_of_states_mass_mₑ": 1.7, "effective_density_of_valence_states_at_300_K_per_cm3": 5.7e+19, "valence_top_at": "Γ", "distance_to_the_next_valence_band_eV": 0.98}, "structure": {"cell": {"a": 7.195, "c": 6.894}, "sites": [["Tl", "1a", 0, 0, 0], ["Er", "1d", "1/3", "2/3", 0.5], ["Ge", "1f", "2/3", "1/3", 0.5], ["Br", "6l", 0.0031, 0.3741, 0.2674]], "relaxed_in": "r²SCAN+rVV10", "starting_structure": "a calculated one from the Alexandria database"}, "ground_state": {"method": "r²SCAN+rVV10", "program": "our DFT code", "energy_above_hull_meV_per_atom": 28, "magnetic_order_without_4f_moments": "none"}, "notes_on_the_results": {"notes": ["The remaining notes are on the crystal's structure and ground state.", "The ground state's band edges weren't searched for again with spin–orbit coupling, so its gap with that may be too wide."]}, "run_times": {"this_property": ["Our DFT code, r²SCAN+rVV10 single point with band energies, 2 runs (9 atoms, 4×4×4 k-mesh): 8 s (bands at 1 k-point) and 19 s (bands at 34 k-points) on 4 vCPUs (Intel Xeon).", "Our DFT code, r²SCAN+rVV10 single point with band energies, 5 runs (9 atoms, 4×4×4 k-mesh): from 16 s (bands at 55 k-points) to 55 s (bands at 320 k-points) on 16 vCPUs (Intel Xeon), summing to 2.3 min.", "BoltzTraP2, band interpolation and Boltzmann transport (9 atoms, 4 bands, 506 irreducible k-points): 17 s on 4 vCPUs (AMD EPYC).", "Together these used 40 vCPU-minutes."]}}